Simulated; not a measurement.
{"formula": "FeGa(BO3)2", "space_group": "R-3", "property": "magnetocrystalline anisotropy and orbital moments", "method": {"name": "r²SCAN with spin–orbit coupling, in the projected form, by second variation", "program": "dft", "known_error": "On insulators with first-row d³ or high-spin d⁵ ions in our tests, it missed the measured anisotropy by up to 0.35 meV per magnetic atom. On eight of those in the DFT code, second variation missed by up to 0.13 meV, which was half of that crystal's measured value, and gave the wrong sign for one with a tiny anisotropy. r²SCAN has no unique form for spins that can tilt. On 60 random magnets with small cells, in the DFT code but with older PAW data and coarser k-meshes, the spin–orbit part in its multicollinear form, which we trust less, differed from the projected form's by a median of 21%, and had the other sign for 6. In the projected form, second variation came within 10% of self-consistent runs for 56 of the 58 of those that had both."}, "notes": ["The anisotropy is for 0 K, and includes the dipolar energy. We haven't tested the orbital moments against measurements.", "The remaining notes are on the crystal's structure and ground state.", "In our tests on oxides, the gap in r²SCAN with a U missed measured ones by 0.5 eV on average, and was about as often too wide as too narrow.", "r²SCAN+U can choose the wrong magnetic order, or give one to a crystal that really has none."], "caution": "Some of these results are doubtful; see the notes after them.", "values": {"anisotropy_constant_MJ_per_m3": 0.08, "anisotropy_energy_meV_per_magnetic_atom": 0.044, "easy_axis": "[−0.02 1 0.01]", "hard_axis": "[1 0.56 −0.43]", "direction_is_clear_of_the_known_error": false, "orbital_moments_μB": {"spins along [−0.02 1 0.01]": {"Fe": 0.015}, "spins along [1 0.49 0.18]": {"Fe": 0.015}}}, "structure": {"cell": {"a": 4.605, "c": 14.382}, "sites": [["Fe", "3a", 0, 0, 0], ["Ga", "3b", 0, 0, 0.5], ["B", "6c", 0, 0, 0.248], ["O", "18f", 0.0046, 0.3012, 0.2486]], "relaxed_in": "r²SCAN+U (U = 2.5 eV on Fe)", "starting_structure": "a calculated one from the Alexandria database"}, "ground_state": {"method": "r²SCAN+U", "program": "dft", "energy_above_hull_meV_per_atom": 5, "magnetic_order": "antiferromagnetic"}, "notes_on_the_results": {"notes": ["In the calculated order, spins are opposed in 2/3 of the Fe–Fe pairs at 4.61 Å and in 2/3 at 5.48 Å. The real crystal's pattern can be another.", "Spin–orbit coupling is added to the collinear state by second variation. In r²SCAN the spin moments within atomic spheres are Fe ±4.01, O ±0.07 μB. This calculation leaves out the U, so its moments and gap differ from the ground state's. Without spin–orbit coupling, and on a rough k-mesh, the gap is about 1.9 eV.", "The easiest direction comes out as [−0.02 1 0.01]. Spins along [1 0.49 0.18] cost 0.044 meV per magnetic atom more, and along [1 0.56 −0.43], the hardest, 0.077. The barrier between the first two is K = 0.080 MJ/m³. K is less than semilocal functionals usually miss by in an insulator, so which direction is easier isn't settled. The order has less symmetry than the crystal, and this is for the domain whose spins are reversed by the shortest step along [110] and kept by that along b.", "In meV per magnetic atom, the energy along [1 0.49 0.18] less that along [−0.02 1 0.01] is made of +0.0119 from spin–orbit coupling in second variation and +0.0323 from the dipolar fields between the atoms (without a sample's shape). Half the change in each element's spin–orbit energy is Fe +0.0068, Ga −0.0001, B +0.0001, O +0.0046. That splits what two elements cause together equally between them, and would add up to the first part if second order were exact.", "Orbital moments are means over a site's atoms, projected on orthogonalised (Löwdin) atomic orbitals, in second variation, and positive where parallel to the atom's spin.", "The dipolar part is summed over the spin density of the run without spin–orbit coupling. It leaves out each atom's field on itself, taking an atom to be all the points that lie nearest to it. With touching spheres as the atoms, it would be +0.0331 meV per magnetic atom, in place of +0.0323.", "In its projected form, r²SCAN sees the spin density only along the direction that is being tested, so a tilt of the spins away from that direction has no exchange field.", "The finest k-mesh has 480 points, with a smearing of 0.05 eV. The directions are compared by their free energies at that smearing. The PAW data and the cutoff, of 594 eV, are the defaults of the DFT code."]}, "run_times": {"this_property": ["r²SCAN single point (20 atoms, 60 k-points, spin-polarised): 17 s on 4 vCPUs (Intel Xeon).", "NumPy and SciPy, dipolar sum over the spin density: 8 s on 4 vCPUs (Intel Xeon).", "r²SCAN single point with force-theorem magnetic anisotropy, continued from the converged state (20 atoms, 60 k-points, 480-point k-mesh for the non-self-consistent bands, spin-polarised): 5.2 min on 4 vCPUs (Intel Xeon).", "Together these used 23 vCPU-minutes."]}}